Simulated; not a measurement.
{"formula": "Cs2Pr2ZrSe6", "space_group": "C2/m", "property": "relaxed structure and formation energy", "method": {"name": "r²SCAN+rVV10", "program": "our DFT code"}, "notes": ["A learned potential took the relaxation's first steps, and DFT finished it. No distortion of lower symmetry was looked for, except any that an order of spins or orbitals brings, so the crystal may be unstable against one.", "The hull is built from a list of measured and predicted phases of these elements, in the same method. Most of those were relaxed by a learned potential and then loosely by DFT, which in a few left the potential's cell as it was.", "A label such as Se1 counts that element's sites, in the structure's order.", "Our list of phases has no other structure of this formula, so none was compared.", "Pr is calculated as trivalent, with its 4f electrons held in the core, so their moment and levels are left out. Its PAW file is pslibrary's, regenerated with an added f projector that was set by agreement with VASP.", "Holding 4f in the core leaves false steps in formation energy from one lanthanide to the next. The energy above the hull mostly cancels these steps. A frozen 4f shell overstates the lanthanides' contraction. In our r²SCAN tests against measured cells, insulators' volumes were typically 2% too large with Pr or Nd and 1 to 2% too small with Dy to Tm, against 0.5% too large with Y, La or Lu.", "The gap in r²SCAN+rVV10 is typically 20 to 30% too narrow, by our tests."], "structure": {"cell": {"a": 7.292, "b": 12.52, "c": 8.828, "beta": 106.73}, "sites": [["Cs", "4g", 0, 0.1728, 0], ["Pr", "4h", 0, 0.3333, 0.5], ["Zr", "2c", 0, 0, 0.5], ["Se", "4i", 0.2414, 0, 0.3145], ["Se", "8j", 0.2199, 0.1533, 0.687]], "relaxed_in": "r²SCAN+rVV10", "before_relaxation": {"source": "a calculated one from the Alexandria database", "space_group": "C2/m", "cell": {"a": 7.364, "b": 12.622, "c": 8.947, "beta": 106.53}, "sites": [["Cs", "4g", 0, 0.1715, 0], ["Pr", "4h", 0, 0.3331, 0.5], ["Zr", "2c", 0, 0, 0.5], ["Se", "4i", 0.2427, 0, 0.3166], ["Se", "8j", 0.219, 0.1539, 0.6849]]}}, "values": {"formation_energy_eV_per_atom": -1.885, "energy_above_hull_meV_per_atom": 30, "band_gap_eV": 1.8, "gap_is_direct": false, "least_direct_gap_eV": 2.05, "density_g_per_cm3": 4.79, "volume_Å3_per_atom": 35.08, "magnetic_order_without_4f_moments": "none", "dimensions_of_bonding": 3, "is_polar": false, "nearest_neighbours_Å": {"Zr–Se": 2.73, "Pr–Se": 2.97, "Cs–Se": 3.56}, "neighbours": {"Cs": "6 Se (2 at 3.56, 2 at 3.58 and 2 at 3.65 Å)", "Pr": "6 Se (4 at 2.97 and 2 at 2.98 Å) [PrSe₆ octahedron, angles 81 to 95°]", "Zr": "6 Se at 2.73 Å [ZrSe₆ octahedron]", "Se1": "1 Zr at 2.73 Å, 2 Pr at 2.97 Å and 2 Cs at 3.56 Å", "Se2": "1 Zr at 2.73 Å, 2 Pr at 2.97 and 2.98 Å and 2 Cs at 3.58 and 3.65 Å"}, "lowest_mixture_of_other_formulas": [{"formula": "CsPrSe2", "space_group": "P6_3/mmc", "share_of_atoms": 0.364, "formation_energy_eV_per_atom": -2.025, "structure_is_by_analogy": true}, {"formula": "Pr2ZrSe5", "space_group": "Pnma", "share_of_atoms": 0.364, "formation_energy_eV_per_atom": -2.009, "structure_is_from": "the Materials Project"}, {"formula": "Cs2ZrSe3", "space_group": "Cmcm", "share_of_atoms": 0.273, "formation_energy_eV_per_atom": -1.641, "structure_is_from": "the Materials Project"}], "energy_above_that_mixture_meV_per_atom": 30}, "notes_on_the_results": {"notes": ["Through its 6 Se, Pr shares edges with 3 Pr and 3 Zr. Through its 6 Se, Zr shares edges with 6 Pr. That count leaves out Cs.", "The formation energy is relative to bcc Cs, double hcp Pr, ω-Zr (lower in r²SCAN+rVV10 than its usual form) and trigonal Se.", "No moments survive from a start with parallel spins.", "The band gap is indirect, from Γ to the zone-boundary point k = (0, 1, 0). The least direct gap lies at the zone-boundary point k = (0, 1, 0). Here k is in the reciprocal axes of the conventional cell."], "on_the_method": {"known_error": "On compounds with a large volume per atom in our tests, it missed measured formation enthalpies by 0.06 eV per atom and volumes by 1.7% on average. Its competing phases and elements may have used any of our builds. Put on one zero, their energies agreed within 0.13 meV per atom in nine of ten, but about one magnetic run in fifty ended in another state."}}, "run_times": {"relaxation_and_ground_state": ["The learned potential PET-OMat, first guess at the structure, which DFT may not use (11 atoms): 11 s on 4 vCPUs (AMD EPYC).", "Our DFT code, r²SCAN+rVV10 single point (11 atoms, 24 k-points, spin-polarised): 31 s on 4 vCPUs (Intel Xeon).", "Our DFT code, r²SCAN+rVV10 relaxation, 2 runs (11 atoms): 6 s (24 k-points, 6 steps) and 15 s (100 k-points, 2 steps) on 16 vCPUs.", "Our DFT code, r²SCAN+rVV10 single point with band energies (11 atoms, 24 k-points, bands at 77 k-points): 13 s on 16 vCPUs (Intel Xeon).", "Our DFT code, r²SCAN+rVV10 single point with band energies (11 atoms, 24 k-points, bands at 10 k-points): 20 s on 4 vCPUs (Intel Xeon).", "Together these used 13 vCPU-minutes."]}}